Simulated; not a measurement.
{"formula": "Ag2GaBO4", "space_group": "I-4", "property": "point defect", "of": {"defect": "interstitial H"}, "method": {"name": "r²SCAN supercell at one k-point, searched from several starting structures in PBEsol, corrected for its size, and set against HSE06's band edges", "program": "VASP 6.6.1, with our DFT code for the band edges and the permittivity, and pydefect 0.10.1 for the correction", "known_error": "Hydrogen's levels were 0.07 eV from measured ones on average in eight semiconductors; formation energies were 0.5 eV off for Schottky and Frenkel pairs, nearly all in halides, and a like calculation of neutral oxygen vacancies was 0.8 eV off."}, "notes": ["Charges from +1 to −1 were calculated, in a supercell of 64 atoms whose images lie 9.8 Å apart. There, at one mean-value k-point, away from Γ, VASP relaxed eleven defect structures with PBEsol, and then, with r²SCAN, the best at each charge that the defect held. A relaxation stops, often at its first step in the second functional, once it is predicted to gain under 4 meV more in the first or 8 meV in the second, and that gain is counted. One that runs out of steps may have up to 50 meV left. The size correction (after Kumagai and Oba) uses a static permittivity of 10.7 to 11.7 by axis.", "Only its likeliest places were calculated, so a lower one may have been missed. Only the nearest neighbours are listed, so longer bonds may be left out.", "The remaining notes are on the crystal's structure and ground state.", "r²SCAN puts Cu's and Ag's filled d levels too high, so such a compound's gap is typically 0.8 to 1.5 eV too narrow, and can close."], "caution": "Some of these results are doubtful; see the notes after them.", "structure": {"cell": {"a": 4.894, "c": 7.507}, "sites": [["Ag", "2a", 0, 0, 0], ["Ag", "2c", 0, 0.5, 0.25], ["Ga", "2b", 0, 0, 0.5], ["B", "2d", 0, 0.5, 0.75], ["O", "8g", 0.1277, 0.2842, 0.6385]], "relaxed_in": "r²SCAN", "starting_structure": "a calculated one from the Alexandria database"}, "values": {"host_band_gap_eV": 2.07, "stable_charges": [1, 0], "transition_levels": [{"charges": "+1/0", "above_valence_band_eV": 2.04, "below_conduction_band_eV": 0.04, "kind": "shallow donor"}], "formation_energy_with_fermi_level_at_valence_band_top_eV": {"+1": -0.04, "0": 2.0, "-1": 4.78}, "formation_energy_with_fermi_level_in_mid_gap_eV": 1.0, "growth_for_these_energies": {"chemical_potentials_from_elements_at_0_K_eV": {"H": -1.41}, "in_equilibrium_with": ["the phases into which the crystal would decompose, in its place", "solid Ag₃B₅O₉ from the Materials Project", "solid Ag₃O from the Materials Project", "solid AgBO₂ from the Materials Project", "solid H₃BO₃ from the Materials Project"]}}, "ground_state": {"method": "r²SCAN", "program": "our DFT code", "energy_above_hull_meV_per_atom": 77, "magnetic_order": "none"}, "notes_on_the_results": {"notes": ["Aligned by the mean electrostatic potential, HSE06's valence-band top lies 0.89 eV below r²SCAN's, and its conduction-band bottom 0.32 eV above r²SCAN's, whose gap is 0.87 eV with the supercell's settings. Unless it is said below, a deep level stays put while those edges move, so its depth changes by that edge's shift.", "The level (+1/0) is shallow: no deeper state of its electron was found by a search that began in PBEsol, and a hydrogen-like model with a calculated band mass of 0.32 free-electron masses binds it by roughly 0.036 eV. No negative state was found to be stable in the gap (though the crossing (+1/−1) lies only 0.34 eV inside the conduction band).", "At a charge of +1, it has 1 O at 0.97 Å.", "At a charge of −1 it or the atoms near it can rearrange, but the best such structure that was found misses being stable by 0.71 eV where it comes nearest: it has 2 Ag at 1.66 to 1.86 Å.", "By these energies the crystal can't form from O₂ at 1000 K and 1 bar (−1.10 eV for O), so, of the growths that its competing phases allow, the one that needs the least of that gas is taken, whether or not it is the best. These energies put the crystal 77 meV per atom above its competing phases of other formulas, so it is taken as level with them, which narrows the chemical potentials' range or fixes them. From H₂ gas at 1000 K and 1 bar, whatever else that would form, H⁺ costs −0.74 eV with the Fermi level at the valence-band top.", "Steam and hydrogen's other gaseous compounds are counted only as solids at 0 K, so in a crystal that hydrogen reduces easily the true formation energy is higher. With the Fermi level less than 0.04 eV above the valence-band top its energy is below zero, so it would form until it had pushed the Fermi level back. No growth is in equilibrium with so unstable a crystal. Its own atoms' chemical potentials are on average 0.08 eV higher than those that are used, and one element's may be many times that, which would shift the formation energies, but not the levels."]}, "run_times": {"this_property": ["Our DFT code, r²SCAN single point (8 atoms, 5×5×5 k-mesh): 5 s on 4 vCPUs (Intel Xeon 6975P-C).", "Our DFT code, HSE06 single point with band energies (8 atoms, 6×6×6 k-mesh, bands at 2 k-points): 30 s on 16 vCPUs (AMD EPYC).", "Our DFT code, r²SCAN single point with band energies (8 atoms, 6×6×6 k-mesh, bands at 4 k-points): 11 s on 4 vCPUs (Intel Xeon Platinum 8175M).", "Our DFT code, r²SCAN DFPT Γ-point phonons, permittivity and Born charges with their ground state (8 atoms, 245 k-points, further k-points of its own for the field's response): 1.9 min on 4 vCPUs (Intel Xeon 6975P-C).", "pydefect, finite-size charge corrections, 11 runs: 1 to 3 s each on 4 vCPUs (AMD EPYC), summing to 23 s.", "Its runs, timed or not, include those on the perfect crystal, and any on an element, but not those behind its hull of competing phases."]}}